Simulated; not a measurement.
{"formula": "LaYSb2O8", "space_group": "I-4", "property": "electric field gradients and quadrupole couplings", "method": {"name": "r²SCAN", "program": "dft", "known_error": "In our tests on 74 crystals, 83 quadrupole couplings of various elements lay typically 10% from the measured ones, and within 25% four times in five, though small ones can be far off."}, "notes": ["The gradients are for atoms at rest. Vzz is the tensor's principal value of largest size. A coupling is the size of eQVzz/h, for the isotope's tabulated quadrupole moment Q (Stone, IAEA, INDC(NDS)-0833, 2021). A site's number counts its element's sites in the structure's order.", "Spin–orbit coupling is left out, which can move the gradients at and beside Sb. In our tests it moved some heavy elements' by next to nothing, and Bi's in Bi₂Se₃ by over half.", "The remaining notes are on the crystal's structure and ground state.", "The gap in r²SCAN is typically 20 to 30% too narrow, by our tests."], "structure": {"cell": {"a": 5.32, "c": 11.421}, "sites": [["La", "2a", 0, 0, 0], ["Y", "2c", 0, 0.5, 0.25], ["Sb", "2b", 0, 0, 0.5], ["Sb", "2d", 0, 0.5, 0.75], ["O", "8g", 0.1637, 0.2512, 0.4104], ["O", "8g", 0.1811, 0.7484, 0.8335]], "relaxed_in": "r²SCAN", "starting_structure": "a calculated one from the Alexandria database"}, "values": {"sites": {"La": {"Vzz_1e21_V_per_m2": -2.92, "asymmetry": 0.0, "isotope": "139La", "quadrupole_coupling_size_MHz": 14.6, "highest_NQR_line_MHz": 3.12}, "Y": {"Vzz_1e21_V_per_m2": -0.113, "asymmetry": 0.0}, "Sb1": {"Vzz_1e21_V_per_m2": 4.89, "asymmetry": 0.0, "Vzz_axis": "along c", "isotope": "121Sb", "quadrupole_coupling_size_MHz": 64.2, "highest_NQR_line_MHz": 19.3}, "Sb2": {"Vzz_1e21_V_per_m2": 11.5, "asymmetry": 0.0, "Vzz_axis": "along c", "isotope": "121Sb", "quadrupole_coupling_size_MHz": 152, "highest_NQR_line_MHz": 45.5}, "O1": {"Vzz_1e21_V_per_m2": 11.9, "asymmetry": 0.05, "isotope": "17O", "quadrupole_coupling_size_MHz": 7.39, "highest_NQR_line_MHz": 2.21}, "O2": {"Vzz_1e21_V_per_m2": 11.7, "asymmetry": 0.14, "isotope": "17O", "quadrupole_coupling_size_MHz": 7.23, "highest_NQR_line_MHz": 2.16}}}, "ground_state": {"method": "r²SCAN", "program": "dft", "energy_above_hull_meV_per_atom": 69, "magnetic_order": "none"}, "notes_on_the_results": {"notes": ["By Löwdin's projections, Sb1's p orbital along the axis of Vzz holds 0.59 electrons, and the two across it 0.59 each on average; Sb2's p orbital along the axis of Vzz holds 0.58 electrons, and the two across it 0.59 each on average. These counts move charge from anions to cations, so they compare only between sites with like neighbours, and to about 0.03 electron. In our tests an imbalance of under 0.2 electron followed the gradient poorly."]}, "run_times": {"this_property": ["r²SCAN single point with electric field gradients (12 atoms, 245 k-points): 15 s on 4 vCPUs (AMD EPYC).", "r²SCAN single point (12 atoms, 245 k-points): 21 s on 4 vCPUs (AMD EPYC).", "Together these used 2.4 vCPU-minutes."]}}